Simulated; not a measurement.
{"formula": "Cd2ZnS3", "space_group": "Imm2", "property": "point defect", "of": {"defect": "Li on Cd's site"}, "method": {"name": "r²SCAN supercell at one k-point, searched from several starting structures in PBEsol, corrected for its size, and set against HSE06's band edges", "program": "VASP 6.6.1, with our DFT code for the band edges and the permittivity, and pydefect 0.10.1 for the correction", "known_error": "Twenty-four acceptors' levels were 0.26 eV from measured ones on average, and mostly too deep, and localised holes were up to 0.8 eV too deep; formation energies were 0.5 eV off for Schottky and Frenkel pairs, nearly all in halides, and a like calculation of neutral oxygen vacancies was 0.8 eV off."}, "notes": ["Charges from +1 to −1 were calculated, in a supercell of 48 atoms whose images lie 9.9 Å apart. There, at one mean-value k-point, away from Γ, VASP relaxed ten defect structures with PBEsol, and then, with r²SCAN, the best at each charge that the defect held. A relaxation stops, often at its first step in the second functional, once it is predicted to gain under 4 meV more in the first or 8 meV in the second, and that gain is counted. One that runs out of steps may have up to 50 meV left. The size correction (after Kumagai and Oba) uses a static permittivity of 8.9 to 9.2 by axis.", "The remaining notes are on the crystal's structure and ground state.", "The gap in r²SCAN is typically 20 to 30% too narrow, by our tests."], "values": {"host_band_gap_eV": 2.37, "stable_charges": [1, 0, -1], "transition_levels": [{"charges": "+1/0", "above_valence_band_eV": 0.06, "below_conduction_band_eV": 2.3}, {"charges": "0/-1", "above_valence_band_eV": 0.26, "below_conduction_band_eV": 2.1, "kind": "hole localised at the defect"}], "formation_energy_with_fermi_level_at_valence_band_top_eV": {"+1": 1.12, "0": 1.19, "-1": 1.45}, "formation_energy_with_fermi_level_in_mid_gap_eV": 0.27, "growth_for_these_energies": {"favours_the_defect": "most", "chemical_potentials_from_elements_at_0_K_eV": {"Li": -2.27, "Cd": -1.62}, "in_equilibrium_with": ["the phases into which the crystal would decompose, in its place", "elemental S", "solid CdS from the Materials Project", "solid Li₂S from the Materials Project"]}, "unpaired_electrons": {"+1": 0, "0": 1, "-1": 0}, "capture_of_a_carrier": {"charge_before": 0, "captures": "electron", "zero_phonon_line_eV": 2.1, "relaxation_energy_eV": 0.53, "mean_phonon_energy_meV": 25, "huang_rhys_factor": 21.5, "classical_barrier_to_nonradiative_capture_eV": 1.17, "emission_peak_if_radiative_eV": 1.57, "emission_width_at_300_K_eV": 0.4}}, "structure": {"cell": {"a": 4.013, "b": 12.119, "c": 5.743}, "sites": [["Cd", "4d", 0, 0.3368, 0], ["Zn", "2a", 0, 0, 0.0013], ["S", "2b", 0, 0.5, 0.7219], ["S", "4d", 0, 0.1578, 0.7689]], "relaxed_in": "r²SCAN", "starting_structure": "a calculated one from the Alexandria database"}, "ground_state": {"method": "r²SCAN", "program": "our DFT code", "energy_above_hull_meV_per_atom": 12, "magnetic_order": "none"}, "notes_on_the_results": {"notes": ["Aligned by the mean electrostatic potential, HSE06's valence-band top lies 0.40 eV below r²SCAN's, and its conduction-band bottom 0.20 eV above r²SCAN's, whose gap is 1.76 eV with the supercell's settings. Unless it is said below, a deep level stays put while those edges move, so its depth changes by that edge's shift.", "At the level (0/−1) the hole is localised on a single S (one with 2 Cd, 1 Li and 1 Zn neighbours). Its energy is taken from the orbital that it empties, in the distorted cell with that orbital filled, since r²SCAN would spread it out, and moves with the valence-band top from r²SCAN to HSE06.", "At a charge of −1, it has 4 S at 2.45 Å, where Cd had 4 S at 2.54 Å. At a charge of +1, it has 4 S at 2.33 to 2.44 Å, where Cd had 4 S at 2.54 Å, and lies 0.4 Å off the site, and 2 S atoms have moved 1.0 Å off their sites, and two S have formed a bond of 2.12 Å. At a charge of 0 the defect has the localised hole. 57% of its orbital is on one S, with 13% in all on two more S nearby. The first S's bond to Zn, of 2.30 Å, lengthens by 0.05 Å, its bond to Li, of 2.44 Å, lengthens by 0.47 Å, and its 2 bonds to Cd, of 2.51 Å, lengthen by 0.07 Å. The S moves 0.31 Å relative to those neighbours.", "These energies put the crystal 12 meV per atom above its competing phases of other formulas, which is within the functional's error, so it is taken as level with them, which narrows the chemical potentials' range or fixes them.", "At a charge of 0 the defect can capture an electron from the conduction-band bottom, which frees 2.10 eV. The atoms then move, by 3.3 amu^½ Å in mass-weighted distance, and give 0.53 eV to phonons, so the emission peaks at 1.57 eV. Of that relaxation, 0.14 eV is the correction for the cell's size, mostly for the ions' polarisation beyond it. The motion and its forces are only those within the cell. By the forces that set off that motion, the phonons' mean energy is 25 meV, and so the Huang–Rhys factor is 21. That makes the band 0.27 eV wide at half its height in the cold, and 0.40 eV at 300 K. The two states' parabolas cross 1.2 eV up, which is the classical barrier to capture without light. Any error in HSE06's gap passes into these energies. Stiff modes rule the phonons' mean energy, so the Huang–Rhys factor is a lower bound. In our tests in GaN, this method's emission peaks were 0.15 to 0.9 eV too low.", "With the Fermi level less than 0.91 eV below the conduction-band bottom its energy is below zero, so it would form until it had pushed the Fermi level back.", "The level (+1/0) lies so near the valence-band top that the charge +1 may not be stable. The charge 0 is stable by only 0.10 eV, which is within this method's error, so it may not be stable at all. This Li has no valence electron left to give once the defect's charge is −1, so at +1 the further holes are on the host's atoms. Only the nearest neighbours are listed, so longer bonds may be left out."]}, "run_times": {"this_property": ["Our DFT code, r²SCAN single point (6 atoms, 64 k-points): 4 s on 4 vCPUs (Intel Xeon 6975P-C).", "Our DFT code, HSE06 single point (6 atoms, 72 k-points): 13 s on 16 vCPUs (AMD EPYC).", "Our DFT code, r²SCAN single point with band energies (6 atoms, 135 k-points, bands at 4 k-points): 7 s on 4 vCPUs (Intel Xeon 6975P-C).", "Our DFT code, r²SCAN DFPT Γ-point phonons, permittivity and Born charges with their ground state (6 atoms, 120 k-points, 540-point k-mesh for the density and further k-points of its own for the field's response): 2.2 min on 4 vCPUs (Intel Xeon 6975P-C).", "pydefect, finite-size charge corrections, 16 runs: 1 to 3 s each on 4 vCPUs (AMD EPYC), summing to 36 s.", "Its runs, timed or not, include those on the perfect crystal, and any on an element, but not those behind its hull of competing phases."]}}